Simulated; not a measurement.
{"formula": "Hf5Ga3", "space_group": "P6_3/mcm", "property": "plasma frequency and Fermi velocity", "method": {"name": "r²SCAN", "program": "The DFT code and BoltzTraP2 26.3.1", "known_error": "In our tests on 28 metals, its plasma frequencies missed the measured ones by 13% in the median and were mostly too high, most of all in the magnets Fe and FeSn, at 1.7 and 2.6 times the measured."}, "notes": ["BoltzTraP2 interpolated the bands from 84 irreducible k-points. The sums over the Fermi surface are at 300 K, without spin–orbit coupling. The plasma frequency is Drude's, unscreened. All electrons are taken to have one mean free path λ, which isn't calculated. Correlations that make electrons heavier are left out.", "These are the figures of the magnetic order that is given, and can change much with that order."], "caution": "The crystal's structure or ground state is in some doubt; see the notes after the results.", "structure": {"cell": {"a": 7.961, "c": 5.678}, "sites": [["Hf", "4d", "1/3", "2/3", 0], ["Hf", "6g", 0.2427, 0, 0.25], ["Ga", "6g", 0.6075, 0, 0.25]], "relaxed_in": "r²SCAN", "starting_structure": "a measured one from the Crystallography Open Database"}, "values": {"plasma_frequency_eV": 2.44, "rms_fermi_velocity_1e5_m_per_s": 2.55, "resistivity_times_mean_free_path_1e-16_ohm_m2": 22.7, "lowest_plasma_frequency_eV": 2.1, "highest_plasma_frequency_eV": 3.0, "resistivity_times_mean_free_path_along_best_axis_1e-16_ohm_m2": 15.0, "resistivity_times_mean_free_path_along_worst_axis_1e-16_ohm_m2": 30.6, "spin_polarisation_of_current_percent": -7}, "ground_state": {"method": "r²SCAN", "program": "dft", "energy_above_hull_meV_per_atom": 0, "magnetic_order": "ferromagnetic", "kind_of_order_is_decided_in_this_method": false}, "notes_on_the_results": {"notes": ["The plasma frequency is 2.10 eV in the ab plane and 3.00 along c, with a root mean square of 2.44.", "The resistivity times λ is 30.6 × 10⁻¹⁶ Ω m² in the ab plane and 15.0 along c, with a harmonic mean of 22.7.", "The mean plasma frequency is 1.67 eV for the majority spin and 1.78 eV for the minority spin, which add in squares. In these sums the two spins have 0.35 and 0.34 states per eV and atom, with root-mean-square velocities of 2.45 and 2.66 × 10⁵ m/s. With one relaxation time, the current's spin polarisation is 7%, in favour of the minority spin.", "The remaining notes are on the crystal's structure and ground state.", "Learned potentials relaxed some other structures of this formula and put them higher, and DFT didn't calculate them, so one may still be lower.", "The magnetic order is undecided, since the lowest states are too close to rank with confidence. DFT often gives a metal weak moments that the real one lacks, so this one's may not be real.", "The moments vanish in a run with spin–orbit coupling, so the magnetic order that is given may exist only without it."]}, "run_times": {"this_property": ["r²SCAN single point with band energies, 3 runs (16 atoms, 432 k-points, spin-polarised): from 44 s (bands at 35 k-points) to 2.0 min (bands at 320 k-points) on 16 vCPUs (AMD EPYC), summing to 3.8 min.", "BoltzTraP2, band interpolation and Boltzmann transport, 2 runs (16 atoms, 16 bands): 3 s (35 irreducible k-points) and 4 s (84 irreducible k-points) on 4 vCPUs (Intel Xeon).", "Together these used 62 vCPU-minutes."]}}